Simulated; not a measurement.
{"formula": "Tl2MgMnO6", "space_group": "R3", "property": "magnetic ordering temperature, exchange couplings and magnons", "method": {"name": "r²SCAN fit to collinear orders' energies, with a classical Monte Carlo", "program": "The DFT code and UppASD 6.0.2", "known_error": "On insulators in our tests, it came within a quarter of the measured ordering temperature for 8 of 17, and was mostly too high."}, "notes": ["These values belong to the calculated collinear order, which may well not be the real one, and another order would have others.", "The couplings are from the energies of collinear orders, with the relaxed crystal held. 18 runs were made, in cells of up to 40 atoms. The k-meshes have 18 to 60 points.", "The model leaves out anisotropy, which can hold a collinear order against a small gain.", "The Curie–Weiss temperature is much rougher than an ordering temperature, and can have the wrong sign where couplings compete.", "A coupling's neighbours are the number of such pairs that an atom of its first site has, on average.", "With the same couplings, quantum spins S would have mean-field and Curie–Weiss temperatures (S + 1)/S times as large as these classical ones.", "For Cr, Mn, Fe and Ni, r²SCAN's couplings are about 1.2 to 2.2 times too strong (judging by Alaei et al., arXiv:2504.15764). Classical spins order too low, which partly hides that in the temperature.", "The values leave out spin–orbit coupling.", "The remaining notes are on the crystal's structure and ground state.", "r²SCAN can choose the wrong magnetic order, or give one to a crystal that really has none."], "caution": "Some of these results are doubtful; see the notes after them.", "structure": {"cell": {"a": 5.367, "c": 13.566}, "sites": [["Tl", "3a", 0, 0, 0], ["Tl", "3a", 0, 0, 0.4994], ["Mg", "3a", 0, 0, 0.233], ["Mn", "3a", 0, 0, 0.7295], ["O", "9b", 0.0098, 0.6055, 0.4713], ["O", "9b", 0.0777, 0.3609, 0.3102]], "relaxed_in": "r²SCAN", "starting_structure": "a calculated one from the Alexandria database"}, "values": {"neel_temperature_K": null, "mean_field_temperature_K": null, "curie_weiss_temperature_K": -84, "model_keeps_the_order": false, "magnon_bandwidth_meV": null, "mean_spins_with_what_they_induce_μB": {"Mn": 3.0}, "chief_couplings": [{"pair": "Mn–Mn", "distance_Å": 5.37, "neighbours": 6, "spins": "67% opposed", "J_meV": -2.98}, {"pair": "Mn–Mn", "distance_Å": 5.48, "neighbours": 6, "spins": "67% opposed", "J_meV": -0.58}, {"pair": "Mn–Mn", "distance_Å": 9.3, "neighbours": 6, "spins": "67% opposed", "J_meV": -0.07}]}, "ground_state": {"method": "r²SCAN", "program": "dft", "energy_above_hull_meV_per_atom": 33, "magnetic_order": "antiferromagnetic"}, "notes_on_the_results": {"notes": ["They are fitted to E = −Σ J e·e over pairs of unit vectors, so a positive J favours parallel spins. There are 6 couplings, out to 9.4 Å, which take in those of longer bonds. Of the couplings, 3 are too small to tell from none, and taken as none. The fit misses the energies by 0.05 meV per spin, where those energies span 15 meV per spin.", "All of one atom's couplings add up to: Mn +7.24 meV. In such a sum each counts as positive where it favours this order. In the model, parallel spins lie 14 meV per spin above this order, with the structure held.", "Cooled in UppASD, the model ends in a spiral or canted state, 0.71 meV per spin below this order. That gain is 16.3% of the cooled state's energy. In that state the Mn–Mn pairs at 5.37 Å that are parallel in this order have a mean cosine of −0.31, and the Mn–Mn pairs at 5.37 Å that are opposed in this order have a mean cosine of −0.58.", "In a classical Monte Carlo (UppASD) the cooled state orders at 10 K, against 33 K in mean field. Since that state isn't the collinear order that was calculated, neither of its temperatures is given as a value. Many other orders have almost the same energy, and the order in which the simulated sample began may only be frozen in, so the Monte Carlo's figure is an upper bound.", "The remaining notes are on the crystal's structure and ground state.", "Without a U, the gap in r²SCAN of a compound with moments on an open d shell can be several times too narrow."]}, "run_times": {"this_property": ["r²SCAN single point, 16 runs (spin-polarised): from 9 s (20 atoms, 36 k-points) to 45 s (40 atoms, 24 k-points) on 16 vCPUs, summing to 6.4 min.", "r²SCAN single point, 2 runs (20 atoms, 49 k-points, spin-polarised): 18 to 20 s each on 4 vCPUs (Intel Xeon).", "UppASD, classical Heisenberg Monte Carlo temperature scan with the model's ground state (2 spins and 18 couplings per cell, supercells of some thousands of spins): 14 s on 16 vCPUs (Intel Xeon).", "Together these used 1.8 vCPU-hours."]}}